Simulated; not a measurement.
{"formula": "C14H18BrNOS", "space_group": "P2_1", "property": "orbital make-up of the electronic states", "method": {"name": "r²SCAN+rVV10, with Löwdin's projections of the states", "program": "our DFT code", "known_error": "In our tests on 61 crystals, our DFT code and VASP agreed within 0.05 eV on a centre and 1 point on a share nine times in ten, but another choice of orbitals often changes a share by 10 to 60% of itself, and typically moves a centre by 0.1 eV, or by 0.3 for an early metal's d and 0.7 for a metal's p."}, "notes": ["Our DFT code projects the states on free atoms' orbitals, made orthogonal by Löwdin's method, and our own script averages over energy, so counts and shares are approximate.", "A shell's centre is the mean energy of the middle 80% of its filled states, over all its element's atoms, and its marks are the means around their 10% and 90% points. Its count includes its share of the bonds, so a formally empty shell has one too.", "What a shell has below the lowest energy that is counted, as in the 2s bands of N, O and F, is left out, so its count can be short.", "Energies are from the valence-band top, and states are counted down to −12 eV. A shell may have gaps between its marks, so its centre is a mean and needn't be a level. Weight in a distant band can pull a mark far out, and the centre too.", "The shares of the highest filled and the lowest empty state are means over any states that are degenerate with them. Those within 0.3 eV can differ, since a flatter band nearby can outweigh that state.", "The rest of the states lies in shells that aren't named, such as most elements' outer s, or in no orbital, as between the atoms.", "These states are calculated without spin–orbit coupling, which would split Br 4p.", "The remaining notes are on the crystal's structure and ground state.", "In a crystal of molecules, the gap in r²SCAN+rVV10 was typically 35 to 45% narrower than by G₀W₀ in our tests."], "caution": "The crystal's structure or ground state is in some doubt; see the notes after the results.", "structure": {"cell": {"a": 11.1, "b": 4.901, "c": 13.128, "beta": 92.37}, "sites": [["C", "2a", 0.0467, 0, 0.2354], ["C", "2a", 0.0342, 0.636, 0.1131], ["C", "2a", 0.0779, 0.5228, 0.7678], ["C", "2a", 0.0911, 0.154, 0.8903], ["C", "2a", 0.1046, 0.8077, 0.1761], ["C", "2a", 0.1184, 0.1262, 0.5321], ["C", "2a", 0.1457, 0.3482, 0.8305], ["C", "2a", 0.2018, 0.9202, 0.4842], ["C", "2a", 0.2403, 0.7955, 0.1821], ["C", "2a", 0.2997, 0.7678, 0.0827], ["C", "2a", 0.3076, 0.8304, 0.5541], ["C", "2a", 0.3836, 0.9407, 0.0528], ["C", "2a", 0.391, 0.0671, 0.5803], ["C", "2a", 0.4261, 0.661, 0.3191], ["H", "2a", 0.042, 0.174, 0.4801], ["H", "2a", 0.0998, 0.1366, 0.2842], ["H", "2a", 0.0761, 0.4836, 0.0662], ["H", "2a", 0.0818, 0.0486, 0.6027], ["H", "2a", 0.1215, 0.6759, 0.7228], ["H", "2a", 0.1453, 0.0187, 0.9387], ["H", "2a", 0.1643, 0.318, 0.5506], ["H", "2a", 0.1501, 0.7406, 0.4593], ["H", "2a", 0.2381, 0.0073, 0.415], ["H", "2a", 0.2755, -0.0249, 0.2223], ["H", "2a", 0.2741, 0.5934, 0.0353], ["H", "2a", 0.2757, 0.7414, 0.6247], ["H", "2a", 0.3583, 0.6697, 0.5167], ["H", "2a", 0.3448, 0.2239, 0.6229], ["H", "2a", 0.4107, 0.1148, 0.0996], ["H", "2a", 0.4266, 0.915, -0.0192], ["H", "2a", 0.4205, 0.162, 0.5098], ["H", "2a", 0.4888, 0.2754, 0.3466], ["O", "2a", 0.4412, 0.9089, 0.3229], ["N", "2a", 0.5039, 0.4778, 0.3586], ["S", "2a", 0.2903, 0.509, 0.2648], ["Br", "2a", 0.3167, 0.3787, 0.8326]], "relaxed_in": "r²SCAN+rVV10", "starting_structure": "a measured one from the Crystallography Open Database"}, "values": {"filled_shells": {"C 2p": {"electrons_per_atom": 2.9, "centre_eV": -4.56, "lower_mark_eV": -8.8, "upper_mark_eV": -1.3}, "H 1s": {"electrons_per_atom": 0.7, "centre_eV": -5.23, "lower_mark_eV": -9.8, "upper_mark_eV": -2.4}, "O 2p": {"electrons_per_atom": 4.7, "centre_eV": -3.25, "lower_mark_eV": -6.8, "upper_mark_eV": -0.9}, "N 2p": {"electrons_per_atom": 3.7, "centre_eV": -5.31, "lower_mark_eV": -9.9, "upper_mark_eV": -0.6}, "S 3p": {"electrons_per_atom": 4.0, "centre_eV": -2.17, "lower_mark_eV": -6.6, "upper_mark_eV": -0.1}, "Br 4p": {"electrons_per_atom": 5.0, "centre_eV": -2.19, "lower_mark_eV": -5.3, "upper_mark_eV": -0.6}}, "shares_within_0.3_eV_of_the_valence_band_top_percent": {"S 3p": 51, "C 2p": 27, "N 2p": 11, "Br 4p": 5, "H 1s": 3, "O 2p": 1, "the rest": 1}, "shares_within_0.3_eV_of_the_conduction_band_bottom_percent": {"C 2p": 81, "S 3p": 6, "Br 4p": 1, "H 1s": 1, "the rest": 10}, "shares_of_the_highest_filled_state_percent": {"S 3p": 60, "C 2p": 20, "N 2p": 11, "H 1s": 3, "Br 4p": 3, "O 2p": 2, "the rest": 1}, "shares_of_the_lowest_empty_state_percent": {"C 2p": 86, "S 3p": 1, "H 1s": 1, "the rest": 11}}, "ground_state": {"method": "r²SCAN+rVV10", "program": "our DFT code", "energy_above_hull_meV_per_atom": 180, "magnetic_order": "none"}, "notes_on_the_results": {"notes": ["The remaining notes are on the crystal's structure and ground state.", "The crystal's relaxation moved far from the starting structure.", "Its volume ends 10% smaller and its cell's c ends 8% shorter than in the measured structure from which it began. The calculation leaves out thermal and zero-point expansion."]}, "run_times": {"this_property": ["Our DFT code, r²SCAN+rVV10 single point with density of states (72 atoms, 45 k-points, 300-point k-mesh for the density of states): 3.6 min on 16 vCPUs (Intel Xeon)."]}}